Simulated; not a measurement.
{"formula": "BaPd2Si", "space_group": "Cmcm", "property": "Bader charges", "method": {"name": "r²SCAN, with Bader's analysis of the density", "program": "our DFT code", "known_error": "In our tests on over 100 crystals, our DFT code's and VASP's mean charges of an element differed by 0.01 e in the median, and by about 0.3 e at most, in perchlorates, where our DFT code's match a calculation with all the electrons."}, "notes": ["A Bader charge is not an oxidation state: in a salt it's usually smaller, and in an alloy it also counts how the atoms share the space.", "Our own script averages the atoms' charges, and gives any maximum of the density on a bond between two like atoms of a non-metal or metalloid to those atoms.", "Electrons between the atoms, as in an electride, count as an atom's unless the density has a maximum there."], "structure": {"cell": {"a": 4.156, "b": 12.402, "c": 7.011}, "sites": [["Ba", "4c", 0, 0.0639, 0.25], ["Pd", "8f", 0, 0.3137, 0.0586], ["Si", "4c", 0, 0.7895, 0.25]], "relaxed_in": "r²SCAN", "starting_structure": "a calculated one from the Open Quantum Materials Database"}, "values": {"mean_charges_e": {"Ba": 1.25, "Pd": -0.75, "Si": 0.25}, "mean_basin_volumes_Å3": {"Ba": 27.9, "Pd": 23.2, "Si": 16.1}}, "ground_state": {"method": "r²SCAN", "program": "our DFT code", "energy_above_hull_meV_per_atom": 23, "magnetic_order": "none"}, "notes_on_the_results": {"notes": ["The remaining notes are on the crystal's structure and ground state.", "Another structure of this formula, one from OQMD in space group Pnma, lies 19 meV per atom below the crystal."]}, "run_times": {"this_property": ["Our DFT code, r²SCAN single point with Bader charges (8 atoms, 480 k-points): 38 s on 4 vCPUs (Intel Xeon)."]}}